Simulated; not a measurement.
{"formula": "CaZnSi2O6", "space_group": "C2/c", "property": "point defect", "of": {"defect": "Li on Zn's site"}, "method": {"name": "DD-RSH-CAM supercell at one k-point, with the atoms held where r²SCAN left them after a search in PBEsol, and corrected for its size", "program": "VASP 6.6.1, with our DFT code for the band gap and the permittivities, and pydefect 0.10.1 for the correction", "known_error": "Four deep acceptors' levels were 0.4 to 1.2 eV deeper than measured."}, "notes": ["Charges from +1 to −1 were calculated, in a supercell of 80 atoms whose images lie 9.8 Å apart. There, at one mean-value k-point, away from Γ, VASP relaxed ten defect structures with PBEsol, and then, with r²SCAN, the best at each charge that the defect held. A relaxation stops, often at its first step in the second functional, once it is predicted to gain under 4 meV more in the first or 8 meV in the second, and that gain is counted. One that runs out of steps may have up to 50 meV left. The size correction (after Kumagai and Oba) uses a static permittivity of 8.1 to 10.8 by axis.", "Only the nearest neighbours are listed, so longer bonds may be left out.", "In our tests on nine oxides of Zn, Cd or main-group metals, DD-RSH-CAM's gap was always wider than the measured one, by 0.7 eV on average. So this gap may be too wide, and levels may lie nearer one edge or both than is given.", "The remaining notes are on the crystal's structure and ground state.", "The gap in r²SCAN is typically 20 to 30% too narrow, by our tests."], "caution": "Some of these results are doubtful; see the notes after them.", "values": {"host_band_gap_eV": 8.33, "stable_charges": [0, -1], "further_charges_may_be_stable": true, "transition_levels": [{"charges": "0/-1", "above_valence_band_eV": 2.39, "below_conduction_band_eV": 5.93}]}, "structure": {"cell": {"a": 9.815, "b": 8.95, "c": 5.256, "beta": 105.93}, "sites": [["Ca", "4e", 0, 0.2009, 0.25], ["Zn", "4e", 0, 0.5943, 0.25], ["Si", "8f", 0.2136, 0.0927, 0.7699], ["O", "8f", 0.1164, 0.4111, 0.1439], ["O", "8f", 0.1396, 0.2492, 0.6775], ["O", "8f", 0.1499, 0.0186, 0.005]], "relaxed_in": "r²SCAN", "starting_structure": "a measured one from the Crystallography Open Database"}, "ground_state": {"method": "r²SCAN", "program": "our DFT code", "energy_above_hull_meV_per_atom": 10, "magnetic_order": "none"}, "notes_on_the_results": {"notes": ["VASP then ran DD-RSH-CAM on three of the defect's structures and on the perfect cell, with the atoms held. Those are the states that were stable in r²SCAN or might become so, and the hybrid hasn't tested any other charge. The valence-band top is the perfect cell's highest level, moved by r²SCAN's step from its k-point to the true top, and the gap of 8.3 eV is DD-RSH-CAM's by our DFT code. DD-RSH-CAM's share of exact exchange falls from 100% at short range to 33% at long range, which is the inverse of the crystal's electronic permittivity, and is half way between at 0.3 Å.", "As the Fermi level rises through the gap, the defect's charge goes from 0 to −1. (0/−1) lies 2.39 eV above the valence-band top and 5.93 eV below the conduction-band bottom. No positive state was found to be stable in the gap (but no starting structure put a second hole into the first one's distortion).", "Counting from the valence-band top, the study from r²SCAN's energies, in HSE06's gap of 6.2 eV, has (0/−1) at 1.32 eV. That puts (0/−1) 4.85 eV below HSE06's conduction-band bottom. That study's energy at a charge of 0 isn't plain r²SCAN's, whose self-interaction tends to spread a carrier. The trapped hole's energy is taken from its orbital, as calculated in the same structure without that carrier.", "At a charge of −1, it has 6 O at 2.08 to 2.19 Å, where Zn had 6 O at 2.07 to 2.16 Å. At a charge of 0, with one unpaired electron and 85% of the atoms' spin on one O, it has 6 O at 1.99 to 2.32 Å, where Zn had 6 O at 2.07 to 2.16 Å.", "At a charge of 0, DD-RSH-CAM leaves a force of 1.3 eV/Å, net of any in the perfect cell, on an atom, so that state might gain up to some tenths of an eV by relaxing. With self-interaction taken out, the study in r²SCAN traps a hole 1.32 eV from the valence-band top, at a charge of 0. Methods can differ by half an eV or more on such a carrier, even on one structure."]}, "run_times": {"this_property": ["Our DFT code, r²SCAN DFPT permittivity and Born charges with their ground state (20 atoms, 45 k-points, further k-points of its own for the field's response): 17 s on 16 vCPUs (AMD EPYC).", "Our DFT code, RPA@r²SCAN dielectric matrix at one q-point with its ground state (20 atoms, 2 k-points, 926 empty bands, 150 eV screening cutoff): 19 s on 16 vCPUs (AMD EPYC).", "Our DFT code, DD-RSH-CAM single point (20 atoms, 30 k-points): 52 s on 16 vCPUs (AMD EPYC).", "Our DFT code, DD-RSH-CAM's screened stand-in single point with band energies (20 atoms, 30 k-points, bands at 2 k-points): 76 s on 16 vCPUs (AMD EPYC).", "Our DFT code, r²SCAN single point (20 atoms, 45 k-points): 12 s on 4 vCPUs (AMD EPYC).", "Our DFT code, HSE06 single point with band energies (20 atoms, 30 k-points, bands at 2 k-points): 49 s on 16 vCPUs (AMD EPYC).", "Our DFT code, r²SCAN single point with band energies (20 atoms, 90 k-points, bands at 4 k-points): 29 s on 4 vCPUs (AMD EPYC).", "Our DFT code, r²SCAN DFPT Γ-point phonons, permittivity and Born charges with their ground state (20 atoms, 45 k-points, further k-points of its own for the field's response): 28 s on 16 vCPUs (AMD EPYC).", "pydefect, finite-size charge corrections, 17 runs: 2 to 3 s each on 4 vCPUs, summing to 43 s.", "Its runs, timed or not, include those on the perfect crystal, and the semilocal search for the defect's structures."]}}